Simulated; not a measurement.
{"formula": "Ba4Cu3Au", "space_group": "Pmm2", "property": "Bader charges", "method": {"name": "r²SCAN, with Bader's analysis of the density", "program": "our DFT code", "known_error": "In our tests on over 100 crystals, our DFT code's and VASP's mean charges of an element differed by 0.01 e in the median, and by about 0.3 e at most, in perchlorates, where our DFT code's match a calculation with all the electrons."}, "notes": ["Sites are numbered by element in the order of the structure's list, and are given only where an element's atoms differ by 0.05 e or more.", "A Bader charge is not an oxidation state: in a salt it's usually smaller, and in an alloy it also counts how the atoms share the space.", "Our own script averages the atoms' charges, and gives any maximum of the density on a bond between two like atoms of a non-metal or metalloid to those atoms.", "Electrons between the atoms, as in an electride, count as an atom's unless the density has a maximum there.", "The values leave out spin–orbit coupling."], "structure": {"cell": {"a": 4.546, "b": 4.555, "c": 12.94}, "sites": [["Ba", "1a", 0, 0, 0], ["Ba", "1b", 0, 0.5, 0.4978], ["Ba", "1c", 0.5, 0, 0.7293], ["Ba", "1d", 0.5, 0.5, 0.2296], ["Cu", "1a", 0, 0, 0.3208], ["Cu", "1b", 0, 0.5, 0.8104], ["Cu", "1c", 0.5, 0, 0.4067], ["Au", "1d", 0.5, 0.5, 0.9218]], "relaxed_in": "r²SCAN", "starting_structure": "a calculated one from the Alexandria database"}, "values": {"mean_charges_e": {"Ba": 1.04, "Cu": -0.93, "Au": -1.37}, "charges_of_unlike_sites_e": {"Ba1": 1.1, "Ba2": 1.0, "Ba3": 1.04, "Ba4": 1.03, "Cu1": -0.99, "Cu2": -0.82, "Cu3": -0.99}, "mean_basin_volumes_Å3": {"Ba": 34.6, "Cu": 30.7, "Au": 37.5}}, "ground_state": {"method": "r²SCAN", "program": "our DFT code", "energy_above_hull_meV_per_atom": 50, "magnetic_order": "none"}, "run_times": {"this_property": ["Our DFT code, r²SCAN single point with Bader charges (8 atoms, 336 k-points): 69 s on 4 vCPUs (AMD EPYC)."]}}